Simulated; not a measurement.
{"subject": "A step of wet etching: the Si–N bond of SiH₂(NH₂)–NHSiH₃, attacked in water by F⁻, with 3 further water molecules", "context": "The cluster is a free molecule that stands for one site of hydrogen-rich nitride or polysilazane, with no lattice to hold it. The etchant is met in ammonium fluoride and buffered HF. Clusters and etchants are crossed systematically, so this needn't be a workable etch, and one step's rate isn't a film's etch rate.", "cluster_smiles": "N[SiH2:1][NH:2][SiH3]", "etchant_smiles": "[F-:3]", "numbered_atoms": "1 is the centre, 2 leaves it, and 3 or an atom like it attacks. Protons on N, O, S and halogens are free to move, so the names are of the starting forms.", "total_charge": -1, "method": {"search": "A learned potential (OrbMol-v2), with a correction for the solvent that we fitted to DFT, searched at random for the complexes, intermediates and saddles, with protons passing directly or by way of the other molecules. It kept only paths on which the named etchant breaks the named bond, though a water may bind the centre too, and which leave the cluster's other bonds whole. So an attack by another of the molecules, on another bond or on a capping group may be faster. Most of that search ran on a quicker network that we taught to copy the potential, which then refined the lowest. All structures are closed shells, so no path by way of radicals, or of the solid's own electrons and holes, was searched.", "structures_and_vibrations": "B3LYP-D4 in PySCF, in a C-PCM continuum of water with SMD's radii (but at least 2 Å for metals), then converged the lowest candidates, followed each saddle downhill to both its ends by relaxations in short steps, and gave the vibrations, by differences of its forces. Its basis is def2-SVP on H to F, and def2-TZVP on heavier atoms without the main groups' f functions, with diffuse functions on N, chalcogens and halogens. Every structure, vibration and energy here is from DFT or beyond. ", "energies": "Final energies are single points by PySCF, in the def2-TZVPD basis with density fitting, in SMD's continuum of water at 25 °C, with SMD18's radii for Br and I and at least 2 Å for each metal. Elements past Kr have def2's scalar-relativistic core potentials, and there is no other relativity, no spin–orbit coupling and no counterpoise correction. The second continuum is C-PCM, with 1.2 times the van der Waals radii (1.32 Å for H, and at least 2.4 Å for metals) and no surface tensions. The values in a vacuum are on the same structures. There most ions with two or more negative charges don't bind their last electrons, which only the basis holds in. CCSD(T) is a composite estimate of its basis limit in a vacuum, with ωB97M-V's solvation energy added: Hartree–Fock in quadruple zeta, MP2's correlation extrapolated from triple and quadruple zeta (both by PySCF), and Psi4's DLPNO-CCSD(T) less its local MP2 in triple zeta, with its normal cut-offs, but for a tight one on pairs and looser ones on triples. The bases are jun-cc-pV(n+d)Z for H, B to F and Al to Cl, cc-pwCVnZ for the d block, and aug-cc-pwCVnZ less its highest diffuse shell for the heavier p block, with core potentials from Cu on. The d block's outer cores and the heavier p block's d shells are correlated, and other cores are frozen. On 14 small reactions of ours, the local approximation was 0.014 eV (0.6% of their mean size) from canonical CCSD(T) on average, and at most 0.04 eV (3%), and bound every complex a little too weakly.", "charges_and_bond_orders": "Charges, Wiberg's bond orders (both in intrinsic atomic orbitals) and frontier levels are ωB97M-V's in SMD. Atoms are numbered by their lines in that point's own structure, and angles are in degrees.", "free_energies": "A free energy adds to each method's energy the zero-point and thermal terms of a rigid rotor and harmonic oscillator, with Grimme's free-rotor entropy for soft modes, at 1 mol/L. Each state is the lowest arrangement that was found for it, with no symmetry number or entropy of conformers, so values are for one bond. Changes of conformer and of hydrogen bonds, the moves of protons away from an intermediate's centre or within the reactants' and products' complexes, and a metal's uptake of water are all taken to be fast.", "barriers_and_rates": "The barrier is the largest rise in free energy along the path, from the separate reactants, their complex, or any intermediate that is reached before that rise's top. B3LYP-D4, with estimated thermal terms, judges which minima off the path are so reached. But where such a minimum seemed deep enough to raise the barrier, and its way in lay within about 30 kJ/mol of that top, ωB97M-V at 25 °C settles it for all methods. Every method's barrier is along the path that is lowest by ωB97M-V, which needn't be its own lowest. Rates are Eyring's, with no tunnelling or recrossing. The continuum is that of pure water at 25 °C at every temperature, which is a rough stand-in for a hot or concentrated bath, and its own entropy is counted in the energy. Bringing molecules together costs a gas's entropy here, so a barrier from the separate reactants probably grows too fast with temperature, by roughly 15 kJ/mol in 100 K, and these rates give no reliable activation energy."}, "known_errors": "These calculations missed their check against measurements, in every method. On 31 measured rates of molecules in water, ωB97M-V's barriers are 13 kJ/mol (17%) off on average, which is over a hundredfold in rate. It orders 49 of 53 clearly different pairs of molecules' rates rightly, but its differences are about as far off as the measured ones are large. Against 19 etch rates of Si, Ge and their compounds, each taken as one site's barrier, it's 27 kJ/mol (30%) off, and orders only 16 of 21 clear pairs rightly, so it doesn't predict selectivities. Its 22 activation energies are 30 kJ/mol (51%) too low on average. No molecule tested an oxidation, fluoride's attack on Si, or any bond of Si or Ge but Si–O, and nothing tested HfO₂, ZrO₂, a low-k film or any III–V compound but AlN. For Si–N bonds, ωB97M-V's barriers are 38 kJ/mol (40%) too low on average against six etch rates of silicon nitride, and they wrongly make it faster than silica in dilute HF. In our own tests, three new searches in place of the one, with an earlier and less thorough way of following them up, moved 102 barriers by 4 kJ/mol (6%) on average, 13 of them by over 10, and by at most 26. Converging and vibrating the structures again in a triple-zeta basis on every atom moved 21 smaller cases' barriers by 1.2 kJ/mol (1.4%) on average, and by at most 4. The forces leave out the grid's response. Adding it, on a finer grid, moved 34 structures' free energies by 0.3 kJ/mol on average (0.4% of a typical barrier), and by at most 3.", "separate_reactants": {"about": "The zero of every level is the cluster alone at 1 mol/L, and the etchant together with its waters at 1 mol/L, each in the continuum.", "cluster": {"centre": "Si2", "centre's_charge": 1.26, "centre's_neighbours": [{"atoms": "Si2–N3", "group": "NH(Si), which leaves", "length_ang": 1.726, "bond_order": 0.8, "charge": -1.2, "hydrogen_bonds_accepted": 0}, {"atoms": "Si2–N1", "group": "NH₂", "length_ang": 1.717, "bond_order": 0.84, "charge": -1.05, "hydrogen_bonds_accepted": 0, "angle_from_the_leaving_atom": 109}, {"atoms": "Si2–H7", "group": "H", "length_ang": 1.489, "bond_order": 0.87, "charge": -0.21, "angle_from_the_leaving_atom": 105}, {"atoms": "Si2–H8", "group": "H", "length_ang": 1.487, "bond_order": 0.88, "charge": -0.21, "angle_from_the_leaving_atom": 114}], "highest_filled_eV": -9.531, "lowest_empty_eV": 1.018}, "etchant_with_its_waters": {"molecules": "F⁻ + 3 H₂O", "highest_filled_eV": -11.043, "imaginary_modes_counted_as_real_per_cm": ["44i"]}}, "mechanism": "associative: the centre takes a new group, and the bond breaks afterwards", "lowest_path_found": [{"point": "the reactants' complex", "molecules": "Si₂H₈N₂ + F⁻ + 3 H₂O", "free_energy_at_25_C_kJ_per_mol": {"ωB97M-V": 23.8, "PBE0-D3(BJ)": 19.8, "r²SCAN-D4": 19.0, "LC-ωPBE-D3(BJ)": 25.4, "CCSD(T)": 24.7, "ωB97M-V in C-PCM": 29.5}, "energy_without_thermal_terms_by_ωB97M-V_kJ_per_mol": -38.6, "centre": "Si2", "centre's_charge": 1.25, "centre's_neighbours": [{"atoms": "Si2–N3", "group": "NH(Si), which leaves", "length_ang": 1.716, "bond_order": 0.83, "charge": -1.19, "hydrogen_bonds_accepted": 0}, {"atoms": "Si2–N1", "group": "NH₂", "length_ang": 1.737, "bond_order": 0.8, "charge": -1.02, "hydrogen_bonds_accepted": 1, "angle_from_the_leaving_atom": 110}, {"atoms": "Si2–H11", "group": "H", "length_ang": 1.486, "bond_order": 0.88, "charge": -0.2, "angle_from_the_leaving_atom": 114}, {"atoms": "Si2–H12", "group": "H", "length_ang": 1.487, "bond_order": 0.88, "charge": -0.2, "angle_from_the_leaving_atom": 106}]}, {"point": "saddle 1", "what": "Between the two ends of its descents, Si2–F5 forms.", "unstable_mode_per_cm": "52i", "that_mode_mostly_changes": ["Si2–F5"], "free_energy_at_25_C_kJ_per_mol": {"ωB97M-V": 46.3, "PBE0-D3(BJ)": 47.7, "r²SCAN-D4": 42.4, "LC-ωPBE-D3(BJ)": 51.0, "CCSD(T)": 50.6, "ωB97M-V in C-PCM": 50.0}, "energy_without_thermal_terms_by_ωB97M-V_kJ_per_mol": -23.3, "centre": "Si2", "centre's_charge": 1.23, "centre's_neighbours": [{"atoms": "Si2–N3", "group": "NH(Si), which leaves", "length_ang": 1.727, "bond_order": 0.81, "charge": -1.19, "hydrogen_bonds_accepted": 0}, {"atoms": "Si2–N1", "group": "NH₂", "length_ang": 1.741, "bond_order": 0.79, "charge": -1.01, "hydrogen_bonds_accepted": 1, "angle_from_the_leaving_atom": 119}, {"atoms": "Si2–F5", "group": "F", "length_ang": 2.998, "bond_order": 0.03, "charge": -0.72, "hydrogen_bonds_accepted": 2, "angle_from_the_leaving_atom": 80}, {"atoms": "Si2–H11", "group": "H", "length_ang": 1.487, "bond_order": 0.9, "charge": -0.19, "angle_from_the_leaving_atom": 107}, {"atoms": "Si2–H12", "group": "H", "length_ang": 1.477, "bond_order": 0.9, "charge": -0.19, "angle_from_the_leaving_atom": 108}]}, {"point": "intermediate 1", "what": "an adduct", "molecules": "Si₂H₈N₂F⁻ + 3 H₂O", "free_energy_at_25_C_kJ_per_mol": {"ωB97M-V": 33.5, "PBE0-D3(BJ)": 32.1, "r²SCAN-D4": 25.6, "LC-ωPBE-D3(BJ)": 40.6, "CCSD(T)": 35.7, "ωB97M-V in C-PCM": 30.8}, "energy_without_thermal_terms_by_ωB97M-V_kJ_per_mol": -48.8, "centre": "Si2", "centre's_charge": 1.3, "centre's_neighbours": [{"atoms": "Si2–N3", "group": "NH(Si), which leaves", "length_ang": 1.774, "bond_order": 0.71, "charge": -1.17, "hydrogen_bonds_accepted": 1}, {"atoms": "Si2–N1", "group": "NH₂", "length_ang": 1.771, "bond_order": 0.74, "charge": -0.99, "hydrogen_bonds_accepted": 1, "angle_from_the_leaving_atom": 123}, {"atoms": "Si2–F5", "group": "F", "length_ang": 1.816, "bond_order": 0.37, "charge": -0.66, "hydrogen_bonds_accepted": 1, "angle_from_the_leaving_atom": 88}, {"atoms": "Si2–H11", "group": "H", "length_ang": 1.5, "bond_order": 0.83, "charge": -0.25, "angle_from_the_leaving_atom": 117}, {"atoms": "Si2–H12", "group": "H", "length_ang": 1.558, "bond_order": 0.73, "charge": -0.32, "angle_from_the_leaving_atom": 90}]}, {"point": "saddle 2", "what": "Between the two ends of its descents, H9 moves from O6 to N1.", "unstable_mode_per_cm": "805i", "that_mode_mostly_changes": ["N1–H9", "O6–H9"], "free_energy_at_25_C_kJ_per_mol": {"ωB97M-V": 47.2, "PBE0-D3(BJ)": 42.2, "r²SCAN-D4": 34.3, "LC-ωPBE-D3(BJ)": 49.8, "CCSD(T)": 51.0, "ωB97M-V in C-PCM": 44.1}, "energy_without_thermal_terms_by_ωB97M-V_kJ_per_mol": -20.4, "centre": "Si2", "centre's_charge": 1.3, "centre's_neighbours": [{"atoms": "Si2–N3", "group": "NH(Si), which leaves", "length_ang": 1.763, "bond_order": 0.73, "charge": -1.17, "hydrogen_bonds_accepted": 1}, {"atoms": "Si2–N1", "group": "NH₂", "length_ang": 1.896, "bond_order": 0.56, "charge": -0.92, "hydrogen_bonds_accepted": 1, "angle_from_the_leaving_atom": 92}, {"atoms": "Si2–F5", "group": "F", "length_ang": 1.798, "bond_order": 0.4, "charge": -0.68, "hydrogen_bonds_accepted": 0, "angle_from_the_leaving_atom": 87}, {"atoms": "Si2–H11", "group": "H", "length_ang": 1.496, "bond_order": 0.84, "charge": -0.24, "angle_from_the_leaving_atom": 123}, {"atoms": "Si2–H12", "group": "H", "length_ang": 1.496, "bond_order": 0.85, "charge": -0.24, "angle_from_the_leaving_atom": 120}], "other_changing_bonds": [{"atoms": "N1–H9", "length_ang": 1.369, "bond_order": 0.38}, {"atoms": "O6–H9", "length_ang": 1.162, "bond_order": 0.49}]}, {"point": "intermediate 2", "what": "an adduct", "molecules": "Si₂H₉N₂F + OH⁻ + 2 H₂O", "free_energy_at_25_C_kJ_per_mol": {"ωB97M-V": 29.6, "PBE0-D3(BJ)": 27.8, "r²SCAN-D4": 20.2, "LC-ωPBE-D3(BJ)": 33.2, "CCSD(T)": 33.6, "ωB97M-V in C-PCM": 28.8}, "energy_without_thermal_terms_by_ωB97M-V_kJ_per_mol": -43.2, "centre": "Si2", "centre's_charge": 1.31, "centre's_neighbours": [{"atoms": "Si2–N3", "group": "NH(Si), which leaves", "length_ang": 1.736, "bond_order": 0.78, "charge": -1.19, "hydrogen_bonds_accepted": 0}, {"atoms": "Si2–N1", "group": "NH₃", "length_ang": 2.007, "bond_order": 0.44, "charge": -0.79, "hydrogen_bonds_accepted": 0, "angle_from_the_leaving_atom": 90}, {"atoms": "Si2–F5", "group": "F", "length_ang": 1.745, "bond_order": 0.44, "charge": -0.66, "hydrogen_bonds_accepted": 0, "angle_from_the_leaving_atom": 91}, {"atoms": "Si2–H11", "group": "H", "length_ang": 1.492, "bond_order": 0.83, "charge": -0.24, "angle_from_the_leaving_atom": 121}, {"atoms": "Si2–H12", "group": "H", "length_ang": 1.488, "bond_order": 0.85, "charge": -0.23, "angle_from_the_leaving_atom": 122}]}, {"point": "saddle 3", "what": "Between the two ends of its descents, Si2–O8 forms.", "unstable_mode_per_cm": "166i", "that_mode_mostly_changes": ["Si2–O8"], "free_energy_at_25_C_kJ_per_mol": {"ωB97M-V": 68.7, "PBE0-D3(BJ)": 71.6, "r²SCAN-D4": 59.1, "LC-ωPBE-D3(BJ)": 76.6, "CCSD(T)": 75.7, "ωB97M-V in C-PCM": 66.2}, "energy_without_thermal_terms_by_ωB97M-V_kJ_per_mol": -9.2, "centre": "Si2", "centre's_charge": 1.31, "centre's_neighbours": [{"atoms": "Si2–N3", "group": "NH(Si), which leaves", "length_ang": 1.784, "bond_order": 0.67, "charge": -1.2, "hydrogen_bonds_accepted": 0}, {"atoms": "Si2–N1", "group": "NH₃", "length_ang": 2.026, "bond_order": 0.42, "charge": -0.76, "hydrogen_bonds_accepted": 0, "angle_from_the_leaving_atom": 91}, {"atoms": "Si2–F5", "group": "F", "length_ang": 1.748, "bond_order": 0.44, "charge": -0.65, "hydrogen_bonds_accepted": 1, "angle_from_the_leaving_atom": 92}, {"atoms": "Si2–O8", "group": "OH", "length_ang": 2.434, "bond_order": 0.2, "charge": -0.92, "hydrogen_bonds_accepted": 2, "angle_from_the_leaving_atom": 178}, {"atoms": "Si2–H11", "group": "H", "length_ang": 1.488, "bond_order": 0.81, "charge": -0.26, "angle_from_the_leaving_atom": 106}, {"atoms": "Si2–H12", "group": "H", "length_ang": 1.488, "bond_order": 0.81, "charge": -0.26, "angle_from_the_leaving_atom": 105}]}, {"point": "intermediate 3", "what": "an adduct", "molecules": "Si₂H₁₀N₂OF⁻ + 2 H₂O", "free_energy_at_25_C_kJ_per_mol": {"ωB97M-V": 29.6, "PBE0-D3(BJ)": 32.5, "r²SCAN-D4": 21.2, "LC-ωPBE-D3(BJ)": 35.2, "CCSD(T)": 35.3, "ωB97M-V in C-PCM": 27.8}, "energy_without_thermal_terms_by_ωB97M-V_kJ_per_mol": -57.8, "centre": "Si2", "centre's_charge": 1.31, "centre's_neighbours": [{"atoms": "Si2–N3", "group": "NH(Si), which leaves", "length_ang": 1.864, "bond_order": 0.57, "charge": -1.16, "hydrogen_bonds_accepted": 1}, {"atoms": "Si2–N1", "group": "NH₃", "length_ang": 2.067, "bond_order": 0.36, "charge": -0.75, "hydrogen_bonds_accepted": 0, "angle_from_the_leaving_atom": 89}, {"atoms": "Si2–F5", "group": "F", "length_ang": 1.779, "bond_order": 0.43, "charge": -0.69, "hydrogen_bonds_accepted": 0, "angle_from_the_leaving_atom": 173}, {"atoms": "Si2–O8", "group": "OH", "length_ang": 1.788, "bond_order": 0.52, "charge": -0.92, "hydrogen_bonds_accepted": 1, "angle_from_the_leaving_atom": 90}, {"atoms": "Si2–H11", "group": "H", "length_ang": 1.536, "bond_order": 0.78, "charge": -0.31, "angle_from_the_leaving_atom": 96}, {"atoms": "Si2–H12", "group": "H", "length_ang": 1.543, "bond_order": 0.74, "charge": -0.31, "angle_from_the_leaving_atom": 91}]}, {"point": "saddle 4", "what": "Between the two ends of its descents, H20 moves from O6 to N3.", "unstable_mode_per_cm": "949i", "that_mode_mostly_changes": ["O6–H20", "N3–H20"], "free_energy_at_25_C_kJ_per_mol": {"ωB97M-V": 50.6, "PBE0-D3(BJ)": 47.7, "r²SCAN-D4": 33.9, "LC-ωPBE-D3(BJ)": 51.6, "CCSD(T)": 58.1, "ωB97M-V in C-PCM": 53.1}, "energy_without_thermal_terms_by_ωB97M-V_kJ_per_mol": -29.4, "centre": "Si2", "centre's_charge": 1.31, "centre's_neighbours": [{"atoms": "Si2–N3", "group": "NH₂(Si), which leaves", "length_ang": 1.961, "bond_order": 0.48, "charge": -1.04, "hydrogen_bonds_accepted": 0}, {"atoms": "Si2–N1", "group": "NH₃", "length_ang": 2.014, "bond_order": 0.39, "charge": -0.75, "hydrogen_bonds_accepted": 0, "angle_from_the_leaving_atom": 88}, {"atoms": "Si2–F5", "group": "F", "length_ang": 1.756, "bond_order": 0.44, "charge": -0.69, "hydrogen_bonds_accepted": 0, "angle_from_the_leaving_atom": 175}, {"atoms": "Si2–O8", "group": "OH", "length_ang": 1.778, "bond_order": 0.54, "charge": -0.92, "hydrogen_bonds_accepted": 1, "angle_from_the_leaving_atom": 91}, {"atoms": "Si2–H11", "group": "H", "length_ang": 1.529, "bond_order": 0.79, "charge": -0.3, "angle_from_the_leaving_atom": 92}, {"atoms": "Si2–H12", "group": "H", "length_ang": 1.535, "bond_order": 0.75, "charge": -0.3, "angle_from_the_leaving_atom": 88}], "other_changing_bonds": [{"atoms": "N3–H20", "length_ang": 1.235, "bond_order": 0.5}, {"atoms": "O6–H20", "length_ang": 1.297, "bond_order": 0.36}]}, {"point": "intermediate 4", "what": "an adduct", "molecules": "Si₂H₁₁N₂OF + OH⁻ + H₂O", "free_energy_at_25_C_kJ_per_mol": {"ωB97M-V": 42.8, "PBE0-D3(BJ)": 43.1, "r²SCAN-D4": 33.9, "LC-ωPBE-D3(BJ)": 45.7, "CCSD(T)": 49.6, "ωB97M-V in C-PCM": 48.3}, "energy_without_thermal_terms_by_ωB97M-V_kJ_per_mol": -40.2, "centre": "Si2", "centre's_charge": 1.36, "centre's_neighbours": [{"atoms": "Si2–N3", "group": "NH₂(Si), which leaves", "length_ang": 2.086, "bond_order": 0.38, "charge": -0.96, "hydrogen_bonds_accepted": 0}, {"atoms": "Si2–N1", "group": "NH₃", "length_ang": 2.025, "bond_order": 0.41, "charge": -0.78, "hydrogen_bonds_accepted": 0, "angle_from_the_leaving_atom": 86}, {"atoms": "Si2–F5", "group": "F", "length_ang": 1.737, "bond_order": 0.46, "charge": -0.68, "hydrogen_bonds_accepted": 0, "angle_from_the_leaving_atom": 87}, {"atoms": "Si2–O8", "group": "OH", "length_ang": 1.752, "bond_order": 0.59, "charge": -0.97, "hydrogen_bonds_accepted": 0, "angle_from_the_leaving_atom": 177}, {"atoms": "Si2–H11", "group": "H", "length_ang": 1.509, "bond_order": 0.74, "charge": -0.29, "angle_from_the_leaving_atom": 86}, {"atoms": "Si2–H12", "group": "H", "length_ang": 1.514, "bond_order": 0.73, "charge": -0.3, "angle_from_the_leaving_atom": 87}]}, {"point": "saddle 5", "what": "Between the two ends of its descents, Si2–N3 breaks.", "unstable_mode_per_cm": "90i", "that_mode_mostly_changes": ["Si2–N3"], "free_energy_at_25_C_kJ_per_mol": {"ωB97M-V": 44.1, "PBE0-D3(BJ)": 45.6, "r²SCAN-D4": 36.0, "LC-ωPBE-D3(BJ)": 49.5, "CCSD(T)": 51.8, "ωB97M-V in C-PCM": 47.2}, "energy_without_thermal_terms_by_ωB97M-V_kJ_per_mol": -31.5, "centre": "Si2", "centre's_charge": 1.37, "centre's_neighbours": [{"atoms": "Si2–N3", "group": "NH₂(Si), which leaves", "length_ang": 2.449, "bond_order": 0.21, "charge": -1.0, "hydrogen_bonds_accepted": 0}, {"atoms": "Si2–N1", "group": "NH₃", "length_ang": 1.981, "bond_order": 0.44, "charge": -0.78, "hydrogen_bonds_accepted": 0, "angle_from_the_leaving_atom": 87}, {"atoms": "Si2–F5", "group": "F", "length_ang": 1.735, "bond_order": 0.46, "charge": -0.67, "hydrogen_bonds_accepted": 0, "angle_from_the_leaving_atom": 88}, {"atoms": "Si2–O8", "group": "OH", "length_ang": 1.725, "bond_order": 0.62, "charge": -0.96, "hydrogen_bonds_accepted": 0, "angle_from_the_leaving_atom": 176}, {"atoms": "Si2–H11", "group": "H", "length_ang": 1.493, "bond_order": 0.79, "charge": -0.28, "angle_from_the_leaving_atom": 77}, {"atoms": "Si2–H12", "group": "H", "length_ang": 1.493, "bond_order": 0.78, "charge": -0.28, "angle_from_the_leaving_atom": 79}]}, {"point": "the products' complex", "molecules": "SiH₅NOF⁻ + SiH₅N + 2 H₂O", "free_energy_at_25_C_kJ_per_mol": {"ωB97M-V": -3.3, "PBE0-D3(BJ)": -0.9, "r²SCAN-D4": -12.3, "LC-ωPBE-D3(BJ)": 3.4, "CCSD(T)": 1.0, "ωB97M-V in C-PCM": -4.2}, "energy_without_thermal_terms_by_ωB97M-V_kJ_per_mol": -71.4, "centre": "Si2", "centre's_charge": 1.35, "centre's_neighbours": [{"atoms": "Si2–N3", "group": "NH₂(Si), which leaves", "length_ang": 3.737, "bond_order": 0, "charge": -1.05, "hydrogen_bonds_accepted": 0}, {"atoms": "Si2–N1", "group": "NH₃", "length_ang": 2.172, "bond_order": 0.32, "charge": -0.78, "hydrogen_bonds_accepted": 0}, {"atoms": "Si2–F5", "group": "F", "length_ang": 1.736, "bond_order": 0.46, "charge": -0.68, "hydrogen_bonds_accepted": 0}, {"atoms": "Si2–O8", "group": "O", "length_ang": 1.615, "bond_order": 0.89, "charge": -1.07, "hydrogen_bonds_accepted": 3}, {"atoms": "Si2–H11", "group": "H", "length_ang": 1.491, "bond_order": 0.84, "charge": -0.25}, {"atoms": "Si2–H12", "group": "H", "length_ang": 1.491, "bond_order": 0.83, "charge": -0.26}]}], "barrier": {"at_25_C_kJ_per_mol": {"ωB97M-V": 68.7, "PBE0-D3(BJ)": 71.6, "r²SCAN-D4": 59.1, "LC-ωPBE-D3(BJ)": 76.6, "CCSD(T)": 75.7, "ωB97M-V in C-PCM": 66.2}, "range_over_the_methods_kJ_per_mol": 17.5, "that_range_as_percent_of_ωB97M-V's_barrier": 25, "by_ωB97M-V_it_runs": "from the separate reactants to saddle 3", "its_parts_by_ωB97M-V_kJ_per_mol": {"energy_in_a_vacuum": -28.6, "the_continuum": 19.5, "zero_point_energy": 17.3, "thermal_enthalpy": -6.1, "minus_T_times_entropy": 66.7}, "the_same_rise_by_the_structures'_B3LYP-D4_kJ_per_mol": 89.6}, "rates": [{"celsius": 25, "barrier_by_ωB97M-V_kJ_per_mol": 68.7, "log10_of_the_rate_per_second_with_1_mol_per_L_of_etchant": {"ωB97M-V": 0.8, "PBE0-D3(BJ)": 0.2, "r²SCAN-D4": 2.4, "LC-ωPBE-D3(BJ)": -0.6, "CCSD(T)": -0.5, "ωB97M-V in C-PCM": 1.2}, "log10_of_the_dilute_rate_constant_from_the_separate_reactants_by_ωB97M-V_L_per_mol_s": 0.8}, {"celsius": 80, "barrier_by_ωB97M-V_kJ_per_mol": 80.4, "log10_of_the_rate_per_second_with_1_mol_per_L_of_etchant": {"ωB97M-V": 1.0, "PBE0-D3(BJ)": 0.5, "r²SCAN-D4": 2.4, "LC-ωPBE-D3(BJ)": -0.2, "CCSD(T)": -0.1, "ωB97M-V in C-PCM": 1.3}}], "another_path": {"mechanism": "associative: the centre takes a new group, and the bond breaks afterwards", "points": ["the reactants' complex", "saddle 1", "intermediate 1", {"point": "saddle 6", "what": "Between the two ends of its descents, H13 moves from O6 to N3.", "unstable_mode_per_cm": "1049i", "that_mode_mostly_changes": ["O6–H13", "N3–H13"], "free_energy_at_25_C_kJ_per_mol": {"ωB97M-V": 62.5, "PBE0-D3(BJ)": 54.7, "r²SCAN-D4": 47.8, "LC-ωPBE-D3(BJ)": 63.0, "CCSD(T)": 66.6, "ωB97M-V in C-PCM": 61.7}, "energy_without_thermal_terms_by_ωB97M-V_kJ_per_mol": -5.0, "centre": "Si2", "centre's_charge": 1.31, "centre's_neighbours": [{"atoms": "Si2–N3", "group": "NH₂(Si), which leaves", "length_ang": 1.978, "bond_order": 0.47, "charge": -1.06, "hydrogen_bonds_accepted": 0}, {"atoms": "Si2–N1", "group": "NH₂", "length_ang": 1.751, "bond_order": 0.78, "charge": -1.01, "hydrogen_bonds_accepted": 1, "angle_from_the_leaving_atom": 90}, {"atoms": "Si2–F5", "group": "F", "length_ang": 1.759, "bond_order": 0.43, "charge": -0.69, "hydrogen_bonds_accepted": 0, "angle_from_the_leaving_atom": 177}, {"atoms": "Si2–H11", "group": "H", "length_ang": 1.49, "bond_order": 0.84, "charge": -0.24, "angle_from_the_leaving_atom": 88}, {"atoms": "Si2–H12", "group": "H", "length_ang": 1.495, "bond_order": 0.83, "charge": -0.24, "angle_from_the_leaving_atom": 91}], "other_changing_bonds": [{"atoms": "N3–H13", "length_ang": 1.276, "bond_order": 0.45}, {"atoms": "O6–H13", "length_ang": 1.246, "bond_order": 0.41}]}, {"point": "intermediate 5", "what": "an adduct", "molecules": "Si₂H₉N₂F + OH⁻ + 2 H₂O", "free_energy_at_25_C_kJ_per_mol": {"ωB97M-V": 59.9, "PBE0-D3(BJ)": 56.3, "r²SCAN-D4": 51.2, "LC-ωPBE-D3(BJ)": 62.0, "CCSD(T)": 63.8, "ωB97M-V in C-PCM": 63.8}, "energy_without_thermal_terms_by_ωB97M-V_kJ_per_mol": -16.4, "centre": "Si2", "centre's_charge": 1.32, "centre's_neighbours": [{"atoms": "Si2–N3", "group": "NH₂(Si), which leaves", "length_ang": 2.077, "bond_order": 0.39, "charge": -0.97, "hydrogen_bonds_accepted": 0}, {"atoms": "Si2–N1", "group": "NH₂", "length_ang": 1.741, "bond_order": 0.79, "charge": -1.01, "hydrogen_bonds_accepted": 1, "angle_from_the_leaving_atom": 89}, {"atoms": "Si2–F5", "group": "F", "length_ang": 1.724, "bond_order": 0.47, "charge": -0.67, "hydrogen_bonds_accepted": 0, "angle_from_the_leaving_atom": 178}, {"atoms": "Si2–H11", "group": "H", "length_ang": 1.484, "bond_order": 0.85, "charge": -0.23, "angle_from_the_leaving_atom": 85}, {"atoms": "Si2–H12", "group": "H", "length_ang": 1.489, "bond_order": 0.84, "charge": -0.23, "angle_from_the_leaving_atom": 87}]}, {"point": "held point 1", "what": "No lower saddle was found for this part, in which Si2–N3 breaks. In its place this is the structure relaxed with Si2–N3 held apart, from which DFT falls to the bonded side when it's let go.", "force_left_on_that_bond_eV_per_ang": 0.08, "free_energy_at_25_C_kJ_per_mol": {"ωB97M-V": 69.5, "PBE0-D3(BJ)": 69.4, "r²SCAN-D4": 62.4, "LC-ωPBE-D3(BJ)": 77.4, "CCSD(T)": 73.8, "ωB97M-V in C-PCM": 70.7}, "energy_without_thermal_terms_by_ωB97M-V_kJ_per_mol": 14.4, "centre": "Si2", "centre's_charge": 1.38, "centre's_neighbours": [{"atoms": "Si2–N3", "group": "NH₂(Si), which leaves", "length_ang": 3.417, "bond_order": 0.03, "charge": -1.04, "hydrogen_bonds_accepted": 0}, {"atoms": "Si2–N1", "group": "NH₂", "length_ang": 1.705, "bond_order": 0.86, "charge": -1.04, "hydrogen_bonds_accepted": 1, "angle_from_the_leaving_atom": 79}, {"atoms": "Si2–F5", "group": "F", "length_ang": 1.639, "bond_order": 0.59, "charge": -0.61, "hydrogen_bonds_accepted": 0, "angle_from_the_leaving_atom": 173}, {"atoms": "Si2–H11", "group": "H", "length_ang": 1.473, "bond_order": 0.9, "charge": -0.19, "angle_from_the_leaving_atom": 69}, {"atoms": "Si2–H12", "group": "H", "length_ang": 1.479, "bond_order": 0.88, "charge": -0.2, "angle_from_the_leaving_atom": 76}]}, "the products' complex"], "barrier_at_25_C_kJ_per_mol": {"ωB97M-V": 69.5, "PBE0-D3(BJ)": 69.4, "r²SCAN-D4": 62.4, "LC-ωPBE-D3(BJ)": 77.4, "CCSD(T)": 73.8, "ωB97M-V in C-PCM": 70.7}}, "net_reaction": {"about": "That bond's reaction with the neutral reagent, between separate molecules in the continuum with no explicit water, each at 1 mol/L but for water, which is pure. Against eight measured equilibria, ωB97M-V's net reactions are 28 kJ/mol (109%) too favourable for the four in which HF replaces a borate's OH, and 6 (47%) off on average for the rest. Against the NBS tables (Wagman et al., J. Phys. Chem. Ref. Data 11, Suppl. 2, 1982), ωB97M-V in SMD hydrates a lone HF 14 kJ/mol (43%) too weakly, and a water 4 kJ/mol (16%) too strongly, which by itself makes the side with HF too high.", "smiles": "F + N[SiH2]N[SiH3] >> N[SiH2]F + N[SiH3]", "free_energy_at_25_C_kJ_per_mol": {"ωB97M-V": -79.4, "PBE0-D3(BJ)": -74.0, "r²SCAN-D4": -81.6, "LC-ωPBE-D3(BJ)": -75.0, "CCSD(T)": -76.8, "ωB97M-V in C-PCM": -80.1}, "energy_without_thermal_terms_by_ωB97M-V_kJ_per_mol": -75.1}, "other_saddles_or_held_points": {"about": "These are the structures' own B3LYP-D4 energies, with no thermal terms, above the reactants' complex. None is on the paths above.", "list": [{"between": ["intermediate 3", "an adduct"], "is_a_saddle": true, "energy_kJ_per_mol": 33.3, "changing_bonds_ang": ["Si–F 2.29"]}, {"between": ["the reactants' complex", "an adduct"], "is_a_saddle": true, "energy_kJ_per_mol": 56.8, "changing_bonds_ang": ["Si–O 2.07", "F–H 1.20", "O–H 1.16"]}, {"between": ["an adduct", "an adduct"], "is_a_saddle": true, "energy_kJ_per_mol": 61.5, "changing_bonds_ang": ["N–H 1.44", "F–H 1.13", "O–H 1.12", "O–H 1.22"]}]}, "starts_in_the_search": 8952, "series": ["Si–NHSiH₃, with NH₂ or H on the centre, in which what changes is the number of H groups on the centre", "SiH₂(NH₂)–NHSiH₃ with each etchant"], "structures_ang": {"the separate cluster": ["N -1.496 0.924 0.616", "Si -0.442 -0.297 1.202", "N 0.944 -0.371 0.175", "Si 0.992 -0.243 -1.549", "H -1.202 1.899 0.581", "H -2.500 0.853 0.778", "H 0.100 -0.113 2.577", "H -1.268 -1.534 1.195", "H 1.845 -0.466 0.645", "H 2.218 -0.917 -2.048", "H -0.207 -0.897 -2.131", "H 1.016 1.162 -2.040"], "the reactants' complex": ["N 1.243 1.327 -2.019", "Si 1.381 -0.306 -1.445", "N 0.000 -0.713 -0.510", "Si -1.041 -2.082 -0.605", "F -0.493 0.962 1.788", "O 0.448 2.921 0.283", "O 1.322 -0.620 2.789", "O -3.039 0.446 1.861", "H 0.499 1.527 -2.691", "H 2.105 1.774 -2.340", "H 2.650 -0.311 -0.671", "H 1.471 -1.338 -2.511", "H -0.189 -0.087 0.292", "H -0.783 -3.092 0.459", "H -0.850 -2.741 -1.921", "H -2.463 -1.667 -0.464", "H 1.584 -1.169 2.036", "H 0.730 2.421 -0.519", "H 0.082 2.219 0.879", "H 0.626 -0.012 2.417", "H -3.222 -0.092 1.077", "H -2.061 0.634 1.817"], "saddle 1": ["N 0.679 1.454 0.212", "Si 1.586 -0.021 0.032", "N 1.391 -0.954 -1.408", "Si 0.305 -2.246 -1.783", "F -1.357 -0.587 0.142", "O -1.561 -0.115 2.678", "O -2.443 0.680 -1.781", "O 0.408 1.975 2.944", "H -0.319 1.320 0.036", "H 1.016 2.259 -0.320", "H 3.005 0.420 0.068", "H 1.297 -0.891 1.190", "H 1.996 -0.674 -2.183", "H 1.002 -3.133 -2.759", "H -0.963 -1.837 -2.440", "H 0.000 -3.042 -0.573", "H -2.010 0.164 -1.031", "H -0.921 0.605 2.849", "H -1.477 -0.296 1.698", "H -2.199 0.193 -2.580", "H 0.004 2.850 3.046", "H 0.562 1.875 1.961"], "intermediate 1": ["N -0.494 -0.461 1.902", "Si 0.095 1.040 1.168", "N 0.400 1.214 -0.570", "Si -0.690 2.107 -1.572", "F 1.781 0.389 1.350", "O -1.308 -2.480 0.185", "O 0.354 -1.455 -1.756", "O 2.601 -1.786 -0.054", "H 0.159 -0.965 2.502", "H -1.387 -0.369 2.384", "H 0.507 2.182 2.050", "H -1.363 1.555 0.974", "H 1.381 1.239 -0.852", "H -0.059 2.255 -2.913", "H -1.008 3.476 -1.079", "H -1.979 1.391 -1.747", "H -2.252 -2.331 0.030", "H -1.023 -1.731 0.794", "H -0.293 -1.923 -1.177", "H 0.334 -0.536 -1.397", "H 2.359 -1.013 0.502", "H 1.885 -1.798 -0.725"], "saddle 2": ["N 0.567 -1.314 0.956", "Si -1.045 -0.317 0.896", "N -1.142 -0.453 -0.859", "Si -2.539 -0.065 -1.804", "F -2.521 0.705 0.816", "O 2.518 0.003 0.036", "O 2.504 1.671 2.162", "O 0.991 1.482 -1.654", "H 1.642 -0.652 0.426", "H 0.822 -1.492 1.933", "H -0.359 0.823 1.580", "H -1.798 -1.281 1.757", "H -0.508 -1.123 -1.295", "H -2.274 -0.575 -3.180", "H -2.779 1.395 -1.920", "H -3.801 -0.701 -1.343", "H 1.549 1.699 2.326", "H 0.177 0.972 -1.457", "H 0.480 -2.242 0.530", "H 1.668 0.991 -1.124", "H 2.588 1.058 1.382", "H 3.260 -0.585 -0.166"], "intermediate 2": ["N 0.756 -1.600 0.749", "Si -1.062 -0.851 1.153", "N -1.143 -0.162 -0.438", "Si -2.419 0.805 -1.073", "F -2.632 -0.209 1.560", "O 2.425 0.477 -0.141", "O 1.285 2.155 1.485", "O 1.339 -0.234 -2.372", "H 1.454 -0.863 0.468", "H 1.128 -2.079 1.574", "H -0.423 -0.117 2.284", "H -1.511 -2.245 1.422", "H -0.342 -0.266 -1.066", "H -2.026 1.186 -2.458", "H -2.660 2.065 -0.319", "H -3.724 0.095 -1.160", "H 0.651 1.598 1.962", "H 1.204 0.566 -2.899", "H 0.734 -2.297 -0.002", "H 1.822 0.078 -1.526", "H 1.761 1.508 0.859", "H 3.385 0.387 -0.062"], "saddle 3": ["N 1.201 -1.532 0.122", "Si -0.305 -0.186 -0.041", "N -1.348 -1.168 1.021", "Si -2.933 -0.778 1.533", "F -1.534 1.042 -0.232", "O 3.488 0.100 -1.019", "O 0.029 3.355 -0.854", "O 1.182 1.104 -1.473", "H 2.064 -1.142 -0.285", "H 1.413 -1.755 1.099", "H 0.495 0.677 0.869", "H -0.537 -0.713 -1.414", "H -0.992 -2.061 1.358", "H -3.416 -1.873 2.422", "H -3.926 -0.652 0.427", "H -3.028 0.489 2.313", "H 0.529 2.512 -1.129", "H 0.932 0.863 -2.376", "H 1.007 -2.418 -0.355", "H 3.877 0.603 -0.289", "H -0.781 2.972 -0.479", "H 2.584 0.559 -1.217"], "intermediate 3": ["N -0.513 -0.787 1.497", "Si -0.375 -1.345 -0.488", "N -0.171 0.450 -0.950", "Si -1.570 1.237 -1.571", "F -0.538 -2.994 0.159", "O 0.742 2.122 1.055", "O 2.801 0.205 1.311", "O 1.394 -1.481 -0.268", "H 0.385 -0.557 1.930", "H -0.924 -1.549 2.039", "H -0.349 -1.883 -1.926", "H -1.910 -1.188 -0.458", "H 0.998 2.940 0.602", "H -1.181 2.549 -2.167", "H -2.310 0.495 -2.635", "H -2.542 1.517 -0.481", "H 2.192 0.974 1.315", "H 1.633 -2.400 -0.087", "H -1.119 0.028 1.614", "H 0.381 1.525 0.325", "H 2.325 -0.444 0.726", "H 0.652 0.586 -1.541"], "saddle 4": ["N -0.607 -0.863 1.494", "Si -0.565 -1.272 -0.477", "N -0.033 0.588 -0.795", "Si -1.332 1.562 -1.458", "F -1.106 -2.886 -0.049", "O 0.913 1.803 1.215", "O 2.762 -0.151 1.330", "O 1.130 -1.731 -0.198", "H -1.080 0.023 1.693", "H 0.314 -0.812 1.937", "H -0.507 -1.593 -1.970", "H -2.026 -0.800 -0.491", "H 1.259 2.640 0.873", "H -0.769 2.838 -1.978", "H -2.037 0.891 -2.578", "H -2.294 1.886 -0.380", "H 2.265 -0.779 0.751", "H 1.501 -2.140 -0.991", "H -1.133 -1.597 1.973", "H 0.419 1.183 0.189", "H 2.155 0.642 1.342", "H 0.769 0.568 -1.432"], "intermediate 4": ["N 0.297 -0.253 1.629", "Si 1.337 0.557 0.091", "N -0.429 0.354 -1.001", "Si -1.448 1.801 -0.978", "F 2.032 1.226 -1.353", "O -1.742 -1.719 0.303", "O 0.176 -3.165 -0.699", "O 2.791 0.647 1.064", "H -0.547 -0.781 1.330", "H 0.901 -0.905 2.135", "H 1.647 -0.855 -0.343", "H 0.811 1.910 0.519", "H -0.973 -0.470 -0.620", "H -2.647 1.589 -1.830", "H -0.691 2.960 -1.496", "H -1.883 2.029 0.416", "H -2.660 -1.849 0.025", "H 2.912 1.518 1.466", "H -0.002 0.454 2.306", "H -0.626 -2.656 -0.331", "H 0.881 -2.495 -0.680", "H -0.138 0.104 -1.951"], "saddle 5": ["N 0.524 -0.721 1.469", "Si 1.604 0.668 0.559", "N 0.278 0.182 -1.441", "Si -0.961 1.372 -1.721", "F 2.472 1.847 -0.373", "O -0.958 -2.160 -0.411", "O -3.125 -1.285 0.699", "O 2.492 0.910 2.018", "H -0.132 -0.325 2.149", "H -0.035 -1.311 0.795", "H 2.358 -0.445 -0.091", "H 0.459 1.610 0.732", "H -0.090 -0.770 -1.243", "H -1.725 1.151 -2.981", "H -0.343 2.717 -1.798", "H -1.919 1.315 -0.592", "H -0.859 -3.121 -0.364", "H 3.172 1.592 1.924", "H 1.133 -1.360 1.988", "H -3.058 -0.325 0.594", "H -2.277 -1.653 0.255", "H 0.992 0.114 -2.168"], "the products' complex": ["N 0.211 -0.669 2.084", "Si 0.383 -1.933 0.326", "N -0.697 1.637 0.083", "Si -2.261 1.614 -0.631", "F 0.393 -3.141 -0.921", "O 2.810 0.897 0.510", "O 0.297 -0.233 -2.952", "O 1.015 -0.697 -0.498", "H -0.276 -1.125 2.860", "H 1.125 -0.369 2.433", "H 1.241 -2.762 1.221", "H -1.095 -2.039 0.495", "H 0.587 -0.458 -2.005", "H -3.145 2.560 0.100", "H -2.800 0.236 -0.512", "H -2.330 1.991 -2.074", "H -0.212 2.529 0.168", "H -0.040 0.889 -0.189", "H -0.309 0.180 1.836", "H 2.316 1.545 1.031", "H 0.686 -0.927 -3.503", "H 2.101 0.274 0.138"], "saddle 6": ["N -0.408 2.122 -0.941", "Si -1.395 0.805 -0.343", "N -0.025 -0.502 -0.914", "Si -0.584 -2.161 -0.989", "F -2.594 1.951 0.243", "O 1.864 -0.351 0.748", "O 1.679 2.338 1.038", "O 0.528 -1.575 2.708", "H 0.247 1.954 -1.702", "H -0.874 3.017 -1.077", "H -1.228 0.282 1.042", "H -2.426 0.137 -1.195", "H 0.955 -0.428 -0.101", "H -1.300 -2.434 -2.261", "H 0.555 -3.108 -0.882", "H -1.509 -2.399 0.145", "H 1.074 -1.141 1.990", "H 2.640 -0.798 0.381", "H 1.877 1.366 0.997", "H 0.933 2.410 0.393", "H -0.369 -1.247 2.544", "H 0.362 -0.237 -1.827"], "intermediate 5": ["N -0.455 2.133 -0.945", "Si -1.467 0.859 -0.326", "N -0.022 -0.510 -0.919", "Si -0.616 -2.183 -0.950", "F -2.672 1.963 0.224", "O 2.025 -0.311 0.920", "O 1.718 2.304 1.007", "O 0.528 -1.665 2.553", "H 0.197 1.953 -1.705", "H -0.897 3.042 -1.075", "H -1.240 0.319 1.037", "H -2.421 0.112 -1.192", "H 0.805 -0.421 -0.252", "H -1.272 -2.414 -2.257", "H 0.508 -3.131 -0.774", "H -1.592 -2.349 0.149", "H 1.146 -1.155 1.922", "H 2.854 -0.723 0.637", "H 1.918 1.316 0.996", "H 0.960 2.374 0.383", "H -0.340 -1.260 2.414", "H 0.334 -0.254 -1.847"], "held point 1": ["N -1.152 -0.408 -0.743", "Si -1.424 -1.654 0.389", "N 1.897 -1.035 0.902", "Si 2.596 -1.886 -0.418", "F -3.015 -2.044 0.319", "O -3.005 1.848 -0.257", "O -1.071 3.417 0.596", "O 0.770 1.708 0.134", "H -2.506 1.034 -0.481", "H -1.107 -0.646 -1.734", "H -1.181 -1.148 1.751", "H -0.762 -2.947 0.113", "H 2.297 -1.144 1.833", "H 3.950 -1.423 -0.848", "H 1.699 -1.751 -1.592", "H 2.729 -3.318 -0.046", "H 0.050 2.441 0.298", "H 1.565 -0.077 0.758", "H -0.429 0.289 -0.512", "H 1.353 2.064 -0.551", "H -0.971 4.195 0.029", "H -2.282 2.486 0.061"]}, "run_times": ["search by a learned potential (OrbMol-v2) plus a model of solvation, 3 runs (10 to 22 atoms): 89 to 1,498 s each on 16 vCPUs (AMD EPYC, Intel Xeon).", "convergence of saddles, with the descents to their ends, by B3LYP-D4 in C-PCM water, in PySCF, 10 runs (22 atoms): 235 to 504 s each on 8 vCPUs (AMD EPYC, Intel Xeon).", "relaxation of the lowest candidates by B3LYP-D4 in C-PCM water, in PySCF, 9 runs (22 atoms): 63 to 525 s each on 8 vCPUs (AMD EPYC, Intel Xeon).", "vibrations by B3LYP-D4 in C-PCM water, in PySCF, 14 runs (22 atoms): 231 to 571 s each on 16 vCPUs (AMD EPYC, Intel Xeon).", "def2-TZVPD single points in PySCF, in four functionals in SMD water, and in ωB97M-V also in C-PCM and a vacuum, 22 runs (2 to 22 atoms): 11 to 505 s each on 4 vCPUs (AMD EPYC, Intel Xeon).", "relaxation of the lowest candidates by B3LYP-D4 in C-PCM water, in PySCF, 5 runs (2 to 12 atoms): 12 to 159 s each on 4 vCPUs (AMD EPYC, Intel Xeon).", "vibrations by B3LYP-D4 in C-PCM water, in PySCF, 5 runs (2 to 12 atoms): 7 to 194 s each on 4 vCPUs (AMD EPYC, Intel Xeon).", "search by a learned potential (OrbMol-v2) plus a model of solvation, 3 runs (2 to 7 atoms): 11 to 27 s each on 4 vCPUs (AMD EPYC)."]}